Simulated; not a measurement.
{"formula": "ScAg2Bi", "space_group": "P4/mmm", "property": "electric field gradients and quadrupole couplings", "method": {"name": "r²SCAN", "program": "dft", "known_error": "In our tests on 74 crystals, 83 quadrupole couplings of various elements lay typically 10% from the measured ones, and within 25% four times in five, though small ones can be far off."}, "notes": ["The gradients are for atoms at rest. Vzz is the tensor's principal value of largest size. A coupling is the size of eQVzz/h, for the isotope's tabulated quadrupole moment Q (Stone, IAEA, INDC(NDS)-0833, 2021, and for Bi arXiv:2503.19488). The gradients are calculated with harder PAW data than usual, which can change the gradients at elements other than Bi by about a tenth.", "Spin–orbit coupling is left out, which can move the gradients at and beside Bi. In our tests it moved some heavy elements' by next to nothing, and Bi's in Bi₂Se₃ by over half."], "caution": "Some of these results are doubtful; see the notes after them.", "structure": {"cell": {"a": 4.183, "c": 4.855}, "sites": [["Sc", "1a", 0, 0, 0], ["Ag", "2e", 0, 0.5, 0.5], ["Bi", "1c", 0.5, 0.5, 0]], "relaxed_in": "r²SCAN", "starting_structure": "a calculated one from the Alexandria database"}, "values": {"sites": {"Sc": {"Vzz_1e21_V_per_m2": 0.56, "asymmetry": 0.0, "isotope": "45Sc", "quadrupole_coupling_size_MHz": 2.96, "highest_NQR_line_MHz": 0.634}, "Ag": {"Vzz_1e21_V_per_m2": -4.92, "asymmetry": 0.0}, "Bi": {"Vzz_1e21_V_per_m2": 83.6, "asymmetry": 0.0, "Vzz_axis": "along c", "isotope": "209Bi", "quadrupole_coupling_size_MHz": 853, "highest_NQR_line_MHz": 142}}}, "ground_state": {"method": "r²SCAN", "program": "dft", "energy_above_hull_meV_per_atom": 154, "magnetic_order": "none"}, "notes_on_the_results": {"notes": ["By Löwdin's projections, Bi's p orbital along the axis of Vzz holds 1.18 electrons, and the two across it 1.37 each on average. These counts move charge from anions to cations, so they compare only between sites with like neighbours, and to about 0.03 electron. In our tests an imbalance of under 0.2 electron followed the gradient poorly.", "At Sc and Ag, a coarser mesh of k-points may change the gradient by up to a quarter, or by 0.04 × 10²¹ V/m² where it is small."]}, "run_times": {"this_property": ["r²SCAN single point with electric field gradients (4 atoms, 11,552 k-points, 800 eV cutoff): 30 s on 16 vCPUs (AMD EPYC).", "r²SCAN single point with electric field gradients (4 atoms, 4,704 k-points, 800 eV cutoff): 72 s on 4 vCPUs (Intel Xeon).", "r²SCAN single point (4 atoms, 2,420 k-points): 15 s on 4 vCPUs (AMD EPYC).", "Together these used 14 vCPU-minutes."]}}